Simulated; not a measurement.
{"formula": "ZnBeSe2", "space_group": "Pna2_1", "property": "Seebeck coefficient against doping and temperature", "of": {"carriers": "holes"}, "method": {"name": "Boltzmann equation at a constant relaxation time, on r²SCAN's bands with spin–orbit coupling", "program": "The DFT code and BoltzTraP2 26.3.1", "known_error": "In our only tests with gaps over 1 eV in r²SCAN, on three oxides and TiCoSb, whose gaps reach 2.2 eV, it fell short of all 14 measured coefficients, typically by a third."}, "notes": ["BoltzTraP2 interpolated the bands from 204 k-points that symmetry leaves distinct, and misses further points near the edges by about 2 meV.", "Each mass is that of one parabolic band with as many holes and the same conductivity or Seebeck coefficient.", "The values without an axis are for grains of all orientations side by side.", "While one sign of carrier conducts, the coefficient depends on how the relaxation time changes with energy, and not on its length. The second set of values has scattering in proportion to the density of states, which in doped crystals missed measurements by more, nearly always falling short, and sometimes had the wrong sign.", "Doping only moves the Fermi level in the static crystal's bands, which is crude at 10²¹ per cm³. Phonon drag and polarons are left out, and whether the crystal can be so doped or so heated isn't calculated.", "The remaining notes are on the crystal's structure and ground state.", "The gap in r²SCAN is typically 20 to 30% too narrow, by our tests."], "values": {"net_doping_per_cm3": [1e+18, 1e+19, 1e+20, 1e+21], "seebeck_coefficient_microvolt_per_K": {"300 K": [454, 266, 127, 38], "600 K": [584, 388, 208, 76], "900 K": [652, 455, 265, 111]}, "seebeck_coefficient_with_scattering_by_density_of_states_microvolt_per_K": {"300 K": [360, 176, 67, 14], "600 K": [489, 295, 133, 32], "900 K": [563, 366, 185, 52]}, "seebeck_coefficient_by_axis_microvolt_per_K": {"a": {"300 K": [440, 253, 118, 37], "600 K": [572, 377, 200, 76], "900 K": [645, 448, 259, 111]}, "b": {"300 K": [445, 258, 124, 39], "600 K": [578, 383, 205, 73], "900 K": [647, 450, 260, 103]}, "c": {"300 K": [499, 309, 146, 39], "600 K": [609, 412, 222, 80], "900 K": [668, 470, 276, 117]}}, "conductivity_over_relaxation_time_1e18_per_ohm_m_s": {"300 K": [0.038, 0.37, 3.2, 28], "600 K": [0.033, 0.32, 3.1, 27], "900 K": [0.03, 0.3, 3.0, 26]}, "conductivity_over_relaxation_time_by_axis_1e18_per_ohm_m_s": {"a": {"300 K": [0.05, 0.47, 3.7, 29], "600 K": [0.038, 0.38, 3.5, 28], "900 K": [0.034, 0.33, 3.2, 28]}, "b": {"300 K": [0.043, 0.41, 3.3, 28], "600 K": [0.035, 0.34, 3.2, 27], "900 K": [0.031, 0.31, 3.0, 26]}, "c": {"300 K": [0.022, 0.23, 2.6, 25], "600 K": [0.025, 0.25, 2.6, 25], "900 K": [0.026, 0.26, 2.6, 25]}}, "fermi_level_below_the_valence_band_top_eV": {"300 K": [-0.07, 0.0, 0.09, 0.32], "600 K": [-0.21, -0.08, 0.05, 0.31], "900 K": [-0.37, -0.19, 0.0, 0.29]}, "conductivity_mass_in_electron_masses": {"300 K": [0.73, 0.77, 0.88, 1.0], "600 K": [0.86, 0.87, 0.91, 1.0], "900 K": [0.93, 0.93, 0.96, 1.1]}, "seebeck_mass_in_electron_masses": {"300 K": [0.73, 0.78, 1.0, 1.3], "600 K": [1.0, 1.0, 1.1, 1.3], "900 K": [1.1, 1.1, 1.2, 1.4]}, "highest_power_factor_over_relaxation_time_1e10_W_per_m_K2_s": {"300 K": 5.5, "600 K": 17, "900 K": 32}, "doping_at_that_power_factor_per_cm3": {"300 K": 2e+20, "600 K": 4e+20, "900 K": 9e+20}, "seebeck_coefficient_at_that_power_factor_microvolt_per_K": {"300 K": 99, "600 K": 119, "900 K": 114}, "with_a_coefficient_of_at_least_100_microvolt_per_K": {"highest_power_factor_over_relaxation_time_1e10_W_per_m_K2_s": {"300 K": 5.5}, "doping_at_that_power_factor_per_cm3": {"300 K": 2e+20}, "seebeck_coefficient_at_that_power_factor_microvolt_per_K": {"300 K": 101}}, "gap_of_these_bands_eV": 3.04}, "structure": {"cell": {"a": 6.584, "b": 7.651, "c": 6.283}, "sites": [["Zn", "4a", 0.0872, 0.1239, 0], ["Be", "4a", 0.0776, 0.6255, 0.0015], ["Se", "4a", 0.0683, 0.6108, 0.6435], ["Se", "4a", 0.0976, 0.1392, 0.6108]], "relaxed_in": "r²SCAN", "starting_structure": "a calculated one from the Alexandria database"}, "ground_state": {"method": "r²SCAN", "program": "dft", "energy_above_hull_meV_per_atom": 13, "magnetic_order": "none"}, "notes_on_the_results": {"notes": ["The bands have a gap of 3.04 eV, against a gap of 3.17 eV without spin–orbit coupling.", "Within 0.3 eV of their top, the valence bands have maxima at Γ (one valley) and at Γ (one valley, 0.08 eV lower).", "The highest power factor is sought among the dopings of 10¹⁷ to 10²¹ per cm³ that give the coefficient the carriers' own sign, and leave the Fermi level within 0.5 eV of the gap. At 300 K its coefficient is under 100 μV/K in size, so the carriers' own conduction of heat would leave a poor thermoelectric."]}, "run_times": {"this_property": ["r²SCAN+SOC single point with band energies, 4 runs (16 atoms, 36 k-points): from 17 s (bands at 4 k-points) to 90 s (bands at 112 k-points) on 16 vCPUs (AMD EPYC), summing to 3.4 min.", "BoltzTraP2, band interpolation and Boltzmann transport (16 atoms, 24 bands, 204 irreducible k-points): 15 s on 4 vCPUs (AMD EPYC).", "BoltzTraP2, band interpolation and search for valleys (16 atoms, 24 bands, 204 irreducible k-points): 10 s on 4 vCPUs (AMD EPYC).", "Together these used 57 vCPU-minutes."]}}